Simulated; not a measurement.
{"formula": "UP2O8Cl", "space_group": "C2/m", "property": "magnetic ground state among collinear orders", "method": {"name": "r²SCAN", "program": "dft", "known_error": "On compounds of Ce, Yb and the actinides in our tests, it told rightly whether a magnet has a net moment or is an antiferromagnet in 29 of 41, and gave moments to 30 of 43 that have no magnetic order. Its competing phases and elements may have used any of our builds. Put on one zero, their energies agreed within 0.13 meV per atom in nine of ten, but about one magnetic run in fifty ended in another state."}, "notes": ["The moments are spins alone, and a site's is that within a sphere whose radius is about 0.4 of its atom's shortest bond.", "The values with spin–orbit coupling rest on a further run, with no atom moved and the spins started along c. All the others leave it out. A small change in an actinide's spin doesn't show that the coupling matters little.", "A partly filled 5f shell has several states in r²SCAN, and a calculation can end in one that is up to 0.1 eV per atom above the lowest, with another gap and another ranking of the magnetic orders.", "The moments on uranium are the spins alone, without the orbital moment, which opposes the spin and is usually as large or larger. The real moments on uranium, and their order, may be quite different, or they may vanish.", "r²SCAN puts the filled 5f levels of uranium too high and the empty ones too low, so the real gap may be much wider than r²SCAN's, as it was by 1.5 to 2 eV in our tests of three dioxides.", "With spin–orbit coupling a gap in r²SCAN is usually too narrow, so it needn't be nearer the real one than the gap without."], "caution": "Some of these results are doubtful; see the notes after them.", "structure": {"cell": {"a": 9.556, "b": 5.602, "c": 8, "beta": 106.78}, "sites": [["U", "2a", 0, 0, 0], ["P", "4i", 0.2878, 0, 0.7777], ["O", "4i", 0.1788, 0, 0.8878], ["O", "4i", 0.2124, 0, 0.5829], ["O", "8j", 0.1129, 0.2781, 0.1703], ["Cl", "2c", 0, 0, 0.5]], "relaxed_in": "r²SCAN", "starting_structure": "a calculated one from the Alexandria database"}, "values": {"magnetic_order": "antiferromagnetic", "kind_of_order_is_decided_in_this_method": false, "net_moment_μB_per_formula_unit": 0.0, "site_moments_μB": {"U": [0.89, -0.89]}, "with_spin_orbit": {"sizes_of_spin_moments_μB": {"U": 0.82}}, "without_it_on_the_same_k_points": {"sizes_of_spin_moments_μB": {"U": 0.89}}, "list_of_orders": [{"order": "the ground state's order (spins opposed in half of the U–U pairs at 5.54 Å and none at 8.00 Å)", "energy_meV_per_magnetic_atom": -0.3}, {"order": "spins opposed in half of the U–U pairs at 5.54 Å and all at 8.00 Å", "energy_meV_per_magnetic_atom": -0.3}, {"order": "spins opposed in all of the U–U pairs at 5.54 Å and all at 8.00 Å", "energy_meV_per_magnetic_atom": -0.1}, {"order": "spins opposed in all of the U–U pairs at 5.54 Å and none at 8.00 Å", "energy_meV_per_magnetic_atom": 0.0}, {"order": "parallel spins", "energy_meV_per_magnetic_atom": 0}]}, "ground_state": {"method": "r²SCAN", "program": "dft", "energy_above_hull_meV_per_atom": 58}, "notes_on_the_results": {"notes": ["By their coarse meshes of k-points, the list's energies can be several meV off.", "The lowest orders that were compared lie within 1 meV per magnetic atom of each other, so in this method the crystal would order only below about 10 K, if at all, unless other pairs of spins couple more strongly.", "The magnetic order is undecided, since the lowest states are too close to rank with confidence. One of them has a net moment of 1.0 μB per formula unit, and the values are for another. Spins are opposed in half of the U–U pairs at 5.54 Å and in all at 5.60 Å. The spins form alternating (110) layers, 4.8 Å apart.", "This is the lowest state found from seven collinear starts. The list's distances and energies, per U, are from rougher runs with fewer k-points, on the structure relaxed from parallel spins. With the full k-points, and relaxed only where that promised a gain, this state lies 0.3 meV per U below parallel spins. Relaxing this order promised next to no gain, so its structure is the one to which the parallel start relaxed. The gap depends on the order: in r²SCAN and on the same k-points, another state, with a net moment of 1.0 μB per formula unit, has a gap that is 0.07 eV narrower. The list leaves out further states, from 0.0 up."]}}